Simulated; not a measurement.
{"formula": "Sr2Pt3O8", "space_group": "C2/m", "property": "Bader charges", "method": {"name": "r²SCAN, with Bader's analysis of the density", "program": "our DFT code", "known_error": "In our tests on over 100 crystals, our DFT code's and VASP's mean charges of an element differed by 0.01 e in the median, and by about 0.3 e at most, in perchlorates, where our DFT code's match a calculation with all the electrons."}, "notes": ["Sites are numbered by element in the order of the structure's list, and are given only where an element's atoms differ by 0.05 e or more.", "A Bader charge is not an oxidation state: in a salt it's usually smaller, and in an alloy it also counts how the atoms share the space.", "Our own script averages the atoms' charges, and gives any maximum of the density on a bond between two like atoms of a non-metal or metalloid to those atoms.", "The values leave out spin–orbit coupling.", "The remaining notes are on the crystal's structure and ground state.", "In our tests on compounds of Rh, Ir, Pd, Pt or Au with oxygen or a halogen, the gap in r²SCAN was typically 30 to 50% narrower than HSE06's, which may itself be too wide."], "values": {"mean_charges_e": {"Sr": 1.65, "Pt": 1.57, "O": -1.0}, "charges_of_unlike_sites_e": {"O1": -0.94, "O2": -0.97, "O3": -1.05}, "mean_basin_volumes_Å3": {"Sr": 17.9, "Pt": 13.4, "O": 13.5}}, "structure": {"cell": {"a": 11.575, "b": 6.306, "c": 5.37, "beta": 110.24}, "sites": [["Sr", "4i", 0.2802, 0, 0.8361], ["Pt", "2a", 0, 0, 0], ["Pt", "4h", 0, 0.2529, 0.5], ["O", "4i", 0.091, 0, 0.4016], ["O", "4i", 0.4031, 0, 0.5545], ["O", "8j", 0.1007, 0.2217, 0.8909]], "relaxed_in": "r²SCAN", "starting_structure": "a calculated one from the Alexandria database"}, "ground_state": {"method": "r²SCAN", "program": "our DFT code", "energy_above_hull_meV_per_atom": 0, "magnetic_order": "none"}, "run_times": {"this_property": ["Our DFT code, r²SCAN single point with Bader charges (13 atoms, 216 k-points): 25 s on 4 vCPUs (AMD EPYC)."]}}